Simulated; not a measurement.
{"formula": "La6P2TeS3", "space_group": "C2/m", "property": "plasma frequency and Fermi velocity", "method": {"name": "r²SCAN+rVV10", "program": "The DFT code and BoltzTraP2 26.3.1", "known_error": "In our tests on 28 metals, its plasma frequencies missed the measured ones by 13% in the median and were mostly too high, most of all in the magnets Fe and FeSn, at 1.7 and 2.6 times the measured."}, "notes": ["The sums over the Fermi surface are at 300 K, without spin–orbit coupling. The plasma frequency is Drude's, unscreened. All electrons are taken to have one mean free path λ, which isn't calculated. Correlations that make electrons heavier are left out."], "caution": "Some of these results are doubtful; see the notes after them.", "structure": {"cell": {"a": 18.512, "b": 4.259, "c": 8.547, "beta": 102.62}, "sites": [["La", "4i", 0.1683, 0, 0.5803], ["La", "4i", 0.1751, 0, 0.0956], ["La", "4i", 0.4971, 0, 0.7263], ["P", "4i", 0.3327, 0, 0.666], ["Te", "2a", 0, 0, 0], ["S", "2c", 0, 0, 0.5], ["S", "4i", 0.3365, 0, 0.1658]], "relaxed_in": "r²SCAN+rVV10", "starting_structure": "a calculated one from the Alexandria database"}, "values": {"plasma_frequency_eV": 3.41, "rms_fermi_velocity_1e5_m_per_s": 5.4, "resistivity_times_mean_free_path_1e-16_ohm_m2": 23.9, "lowest_plasma_frequency_eV": 2.94, "highest_plasma_frequency_eV": 3.67, "resistivity_times_mean_free_path_along_best_axis_1e-16_ohm_m2": 21.1, "resistivity_times_mean_free_path_along_worst_axis_1e-16_ohm_m2": 30.2}, "ground_state": {"method": "r²SCAN+rVV10", "program": "dft", "energy_above_hull_meV_per_atom": 35, "magnetic_order": "none"}, "notes_on_the_results": {"notes": ["The plasma frequency is 3.67 eV along b, 3.58 along [10−1] and 2.94 at 23° from the normal to the ab plane, with a root mean square of 3.41. On their own k-mesh, these sums have 0.42 states per eV and atom at the Fermi level.", "The resistivity times λ is 21.1 × 10⁻¹⁶ Ω m² along b, 22.3 at 20° from a and 30.2 at 20° from the normal to the ab plane, with a harmonic mean of 23.9.", "A check of the slopes at some points suggests that the interpolation makes the plasma frequency about 5% too low."]}, "run_times": {"this_property": ["r²SCAN+rVV10 single point with band energies, 19 runs (12 atoms, 162 k-points): from 18 s (bands at 69 k-points) to 1.8 min (bands at 1,567 k-points) on 16 vCPUs (AMD EPYC), summing to 17 min.", "BoltzTraP2, band interpolation and Boltzmann transport, 4 runs (12 atoms): from 3 s (5 bands, 69 irreducible k-points) to 10 s (6 bands, 1,352 irreducible k-points) on 4 vCPUs (AMD EPYC), summing to 22 s.", "BoltzTraP2, band interpolation and Boltzmann transport, 2 runs (12 atoms, 6 bands): 52 s (4,057 irreducible k-points) and 5.0 min (10,969 irreducible k-points) on 32 vCPUs (AMD EPYC).", "Together these used 7.8 vCPU-hours."]}}